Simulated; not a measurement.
{"formula": "SrPdAgSn2", "space_group": "I-4m2", "property": "Mössbauer parameters", "of": {"nucleus": "119Sn"}, "method": {"name": "r²SCAN", "program": "dft", "known_error": "In our tests its isomer shifts missed 27 measured ones by 0.12 mm/s on average, and its splittings were typically a quarter off, and too large for tin(II)."}, "notes": ["The parameters are for atoms at rest. Velocities are for the γ ray of 23.87 keV. The splitting has the sign of eQVzz, for the excited level's tabulated quadrupole moment Q of −132 mb (Stone, IAEA, INDC(NDS)-0833, 2021).", "The isomer shift is against CaSnO₃ or SnO₂, from the density at the nucleus by a straight line that is fitted to the measured shifts of 27 sites. How well it ranks similar crystals hasn't been tested.", "Spin–orbit coupling is left out, which can move the gradients at and beside Sn. In our tests it moved some heavy elements' by next to nothing, and Bi's in Bi₂Se₃ by over half."], "values": {"sites": {"Sn": {"isomer_shift_mm_per_s": 1.91, "quadrupole_splitting_mm_per_s": -0.79, "Vzz_1e21_V_per_m2": 9.52, "asymmetry": 0.12, "Vzz_axis": "along c (towards a neighbouring Sn)"}}}, "structure": {"cell": {"a": 4.732, "c": 11.027}, "sites": [["Sr", "2a", 0, 0, 0], ["Pd", "2c", 0, 0.5, 0.25], ["Ag", "2d", 0, 0.5, 0.75], ["Sn", "4e", 0, 0, 0.3697]], "relaxed_in": "r²SCAN", "starting_structure": "a calculated one from the Alexandria database"}, "ground_state": {"method": "r²SCAN", "program": "dft", "energy_above_hull_meV_per_atom": 44, "magnetic_order": "none"}, "notes_on_the_results": {"notes": ["By Löwdin's projections, Sn's valence shell holds 1.41 s and 2.97 p electrons, of which the p orbital along the axis of Vzz holds 0.86 electrons, and the two across it 1.06 each on average. These counts move charge from anions to cations, so they compare only between sites with like neighbours, and to about 0.03 electron. In our tests an imbalance of under 0.2 electron followed the gradient poorly. In a few test crystals an s electron was worth about +3.6 mm/s of shift, and a p electron −0.4."]}, "run_times": {"this_property": ["r²SCAN single point with electric field gradients, 2 runs (5 atoms): 24 s (1,600 k-points) and 41 s (3,200 k-points) on 4 vCPUs (AMD EPYC).", "r²SCAN single point (5 atoms, 864 k-points): 27 s on 4 vCPUs (AMD EPYC).", "Together these used 6.1 vCPU-minutes."]}}